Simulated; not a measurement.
{"formula": "V12AlGe3", "space_group": "Pmmm", "property": "relaxed structure and formation energy", "method": {"name": "r²SCAN", "program": "dft", "known_error": "On magnetic metals in our tests, it missed measured formation enthalpies by 0.08 eV per atom and volumes by 2% on average. Its competing phases and elements may have used any of our builds. Put on one zero, their energies agreed within 0.13 meV per atom in nine of ten, but about one magnetic run in fifty ended in another state."}, "notes": ["A learned potential took the relaxation's first steps, and DFT finished it. No distortion of lower symmetry was looked for, except any that an order of spins or orbitals brings, so the crystal may be unstable against one.", "The hull is built from a list of measured and predicted phases of these elements, in the same method. Most of those were relaxed by a learned potential and then loosely by DFT, which in a few left the potential's cell as it was.", "In our tests the cohesive energies of 22 transition metals missed by 0.4 eV per atom on average, and a compound carries its elements' errors in proportion.", "The states at the Fermi level are averaged over about 0.1 eV.", "A label such as V1 counts that element's sites, in the structure's order.", "The formation energy is relative to bcc V, fcc Al and diamond Ge.", "Our list of phases has no other structure of this formula, so none was compared.", "The relaxed crystal is itself among the listed phases, one from the Materials Project."], "caution": "Some of these results are doubtful; see the notes after them.", "values": {"formation_energy_eV_per_atom": -0.332, "energy_above_hull_meV_per_atom": 26, "cohesive_energy_eV_per_atom": 4.79, "band_gap_eV": 0.0, "states_at_fermi_level_per_eV_per_atom": 1.18, "unenhanced_sommerfeld_coefficient_mJ_per_K2_per_mol_of_atoms": 2.78, "density_g_per_cm3": 6.59, "volume_Å3_per_atom": 13.48, "magnetic_order": "antiferromagnetic", "kind_of_order_is_decided_in_this_method": false, "net_moment_μB_per_formula_unit": 0.0, "dimensions_of_bonding": 3, "is_polar": false, "nearest_neighbours_Å": {"V–V": 2.36, "V–Ge": 2.65, "V–Al": 2.66}, "neighbours": {"V1 and V3": "10 V (2 at 2.36 to 2.41 and 8 at 2.92 to 2.93 Å), 2 Al at 2.66 to 2.67 Å and 2 Ge at 2.66 to 2.67 Å", "V2 and V4": "10 V (2 at 2.36 to 2.40 and 8 at 2.89 to 2.92 Å) and 4 Ge at 2.65 to 2.66 Å", "V5": "10 V (2 at 2.37 to 2.40 and 8 at 2.89 to 2.92 Å), 3 Ge (1 at 2.65 and 2 at 2.66 Å) and 1 Al at 2.67 Å", "Al": "12 V (4 at 2.66 and 8 at 2.67 Å) [icosahedron]", "Ge1 and Ge2": "12 V at 2.65 to 2.67 Å [icosahedron]"}, "lowest_mixture_of_other_formulas": [{"formula": "V3Ge", "space_group": "Pm-3n", "share_of_atoms": 0.75, "formation_energy_eV_per_atom": -0.384, "structure_is_from": "the Materials Project"}, {"formula": "V3Al", "space_group": "Fm-3m", "share_of_atoms": 0.25, "formation_energy_eV_per_atom": -0.278, "structure_is_from": "our own calculations"}], "energy_above_that_mixture_meV_per_atom": 26}, "structure": {"cell": {"a": 4.766, "b": 4.766, "c": 9.497}, "sites": [["V", "2m", 0, 0.2525, 0], ["V", "2n", 0, 0.2521, 0.5], ["V", "2s", 0.5, 0, 0.1261], ["V", "2s", 0.5, 0, 0.3747], ["V", "4x", 0.2485, 0.5, 0.2517], ["Al", "1f", 0.5, 0.5, 0], ["Ge", "1h", 0.5, 0.5, 0.5], ["Ge", "2q", 0, 0, 0.251]], "relaxed_in": "r²SCAN", "before_relaxation": {"source": "a calculated one from the Materials Project", "space_group": "Pmmm", "cell": {"a": 4.754, "b": 4.754, "c": 9.494}, "sites": [["V", "2m", 0, 0.2506, 0], ["V", "2n", 0, 0.2506, 0.5], ["V", "2s", 0.5, 0, 0.1248], ["V", "2s", 0.5, 0, 0.3749], ["V", "4x", 0.2496, 0.5, 0.2514], ["Al", "1f", 0.5, 0.5, 0], ["Ge", "1h", 0.5, 0.5, 0.5], ["Ge", "2q", 0, 0, 0.2508]]}}, "notes_on_the_results": {"notes": ["The magnetic order is undecided, since the lowest states are too close to rank with confidence. DFT often gives a metal weak moments that the real one lacks, so this one's may not be real."]}, "run_times": {"relaxation_and_ground_state": ["The learned potential PET-OMat, first guess at the structure, which DFT may not use (16 atoms): 9 s on 4 vCPUs (AMD EPYC).", "r²SCAN single point, 3 runs (16 atoms): from 17 s (196 k-points, light settings) to 21 s (48 k-points, spin-polarised) on 4 vCPUs (AMD EPYC), summing to 56 s.", "r²SCAN single point, 52 runs (spin-polarised): from 9 s (16 atoms, 196 k-points, light settings) to 1.9 min (32 atoms, 100 k-points, light settings) on 16 vCPUs (AMD EPYC), summing to 38 min.", "r²SCAN relaxation, 5 runs (spin-polarised): from 24 s (16 atoms, 180 k-points, 5 steps) to 2.5 min (16 atoms, 180 k-points, 8 steps) on 16 vCPUs (AMD EPYC), summing to 6.3 min.", "r²SCAN single point, 2 runs (16 atoms, 196 k-points, spin-polarised, light settings): 2.9 to 6.2 min each on 16 vCPUs (AMD EPYC).", "r²SCAN single point with band energies (32 atoms, 216 k-points, bands at 129 k-points, spin-polarised): 4.2 min on 16 vCPUs (AMD EPYC).", "Together these used 15 vCPU-hours."]}}